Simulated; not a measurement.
{"formula": "CaY2Ga6", "space_group": "P6/mmm", "property": "Bader charges", "method": {"name": "r²SCAN, with Bader's analysis of the density", "program": "our DFT code", "known_error": "In our tests on over 100 crystals, our DFT code's and VASP's mean charges of an element differed by 0.01 e in the median, and by about 0.3 e at most, in perchlorates, where our DFT code's match a calculation with all the electrons."}, "notes": ["A Bader charge is not an oxidation state: in a salt it's usually smaller, and in an alloy it also counts how the atoms share the space.", "Our own script averages the atoms' charges, and gives any maximum of the density on a bond between two like atoms of a non-metal or metalloid to those atoms.", "Electrons between the atoms, as in an electride, count as an atom's unless the density has a maximum there."], "values": {"mean_charges_e": {"Ca": 1.39, "Y": 1.66, "Ga": -0.79}, "mean_basin_volumes_Å3": {"Ca": 14.3, "Y": 17.3, "Ga": 23.9}}, "structure": {"cell": {"a": 7.262, "c": 4.217}, "sites": [["Ca", "1a", 0, 0, 0], ["Y", "2c", "1/3", "2/3", 0], ["Ga", "6k", 0.3348, 0, 0.5]], "relaxed_in": "r²SCAN", "starting_structure": "a calculated one from the Alexandria database"}, "ground_state": {"method": "r²SCAN", "program": "our DFT code", "energy_above_hull_meV_per_atom": 16, "magnetic_order": "none"}, "run_times": {"this_property": ["Our DFT code, r²SCAN single point with Bader charges (9 atoms, 588 k-points): 19 s on 4 vCPUs (AMD EPYC)."]}}